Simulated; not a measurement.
{"film": "amorphous TiO₂", "guest": "Cs", "charge": "+1", "method": "Plane-wave PAW DFT in our DFT code, at Γ, in fixed periodic cells with one added atom of the guest. Many starts were proposed by a learned potential, and r²SCAN found every structure here, with a cutoff of 330 eV, coarse grids and a held total spin. Energies are single points at those structures, with a free spin and the program's search for lower electronic states, in r²SCAN, r²SCAN+rVV10 and PBEsol at 570 eV, and in HSE06 and DD-PBE0 at 510 eV. (The cutoffs are smooth, and the program's warnings quote their upper ends, 10% higher.) Another method may prefer another site, spin or path than r²SCAN's. DD-PBE0 is PBE0 with 1/ε∞ of exact exchange, here 0.18. A full shell with a wide gap was tested for a magnetic state only in r²SCAN. There is no spin–orbit coupling, and no thermal or zero-point term. A cell's highest filled and lowest empty Kohn–Sham levels are given where they lie at the guest, shifted for its images, which can put them outside the gap.", "cells": "The film is modelled by 6 periodic cells, with no surface, which were chosen from 8 for a low energy and a wide gap. First the learned potential PET-MAD-S 1.6 quenched them from the melt at a median rate of about 50 K/ps, with springs to keep hot anions from pairing. r²SCAN, in an earlier build of our DFT code, then aged each by keeping whichever of over 100 local disturbances lowered it, and r²SCAN+rVV10 relaxed it to zero stress. This record uses 3 of them.", "check_against_measurements": "This film and charge haven't been checked. In the method's main check, which it missed, singly charged ions' barriers in SiO₂ and As₂Se₃ were about a quarter too low. Six looser comparisons were from 56% too low to 31% too high, and four disputed or doubtful measurements were missed by factors of 2 to 9.", "known_errors": "Cells' barriers scatter by a median 21% of their mean. A missed chain leaves a barrier too high, and a missed site too low. Searched twice as hard from another seed, 11 barriers under 2.8 eV moved by a mean of 7% (37% at worst). Higher ones are usually too high: 11 moved by a mean of 12% (39% at worst), mostly downwards. The RPA, at r²SCAN's structures, differed from 113 full shells' barriers by a mean of 4%, and VASP's r²SCAN from 14 barriers by 1%. In cells four times as large, 9 barriers at charge +1 moved by a mean of 1.4%, and 3 other saddles weren't found again. Real films have rarer and deeper traps, and other defects, than a few small cells do.", "film_alone": {"atoms_in_a_cell": {"O": 72, "Ti": 36}, "density_g_per_cm3": 3.83, "r²SCAN_permittivity_at_Γ_as_a_median_of_three_cells": {"static": 33.0, "optical": 5.44}, "gap_at_Γ_eV": {"r²SCAN": 3.01, "r²SCAN+rVV10": 3.01, "PBEsol": 2.63, "HSE06": 4.2, "DD-PBE0": 4.3}}, "definitions": "A cell's barrier is the highest top on the lowest chain of hops found that takes the guest from its lowest site to a site at least 10 Å away, and counts from the lowest site. The search, in r²SCAN, pulled the guest from the low sites in many directions, ran elastic bands between some of them, converged the saddles that mattered, and relaxed to both sides of each. The other methods were run only at the first site and r²SCAN's one or two highest tops, so they can miss their own highest. It's that atom's own barrier, with no field and no other defect. The charge is the whole cell's, and the barrier has no correction for its images. The film's strain energy is that of its atoms as they stand, with the guest taken away, over the untouched film. Its lasting change compares the last site with the first, each emptied and relaxed. Two of the film's atoms count as bonded up to 0.33 Å over their covalent radii's sum, unless both are Si, Ge, B or P and they share two or more N, O or C neighbours. A bond is listed as broken or made only if their distance also changes by over 0.5 Å, and a metal's contacts with metals, Si or Ge aren't listed.", "this_charge's_mean_energy_over_the_stablest_at_mid-gap_eV": {"r²SCAN": 0.0, "HSE06": 0.0}, "mean_barrier_eV": {"PBEsol": 4.36, "HSE06": 4.92, "DD-PBE0": 4.88}, "methods_spread_percent_of_r²SCAN's": 12, "methods_agree_on_the_cells'_order": true, "rates": {"about": "log₁₀ of the rate a second of such a move, from each method's mean barrier, with an assumed prefactor of 10¹³ a second, no field, and the film and the charge unchanged. An error of 0.2 eV is 1.5 powers of ten at 400 °C.", "100 °C": {"r²SCAN": -54.1, "r²SCAN+rVV10": -54.1, "PBEsol": -45.9, "HSE06": -53.4, "DD-PBE0": -52.9, "r²SCAN's_slowest_and_fastest_cells": [-71.4, -35.1]}, "400 °C": {"r²SCAN": -24.2, "r²SCAN+rVV10": -24.2, "PBEsol": -19.6, "HSE06": -23.8, "DD-PBE0": -23.5, "r²SCAN's_slowest_and_fastest_cells": [-33.8, -13.7]}}, "by_cell": {"cell 1": {"search": "5 paths that a learned potential proposed, 158 pulls and 8 bands met 97 sites and 25 converged saddles, in 11,729 force calls, of which the last 4,953 gained little or nothing.", "barrier_eV": {"r²SCAN": 5.1, "r²SCAN+rVV10": 5.11, "PBEsol": 4.27, "HSE06": 4.95, "DD-PBE0": 4.96}, "r²SCAN": {"lowest_site": {"film's_bonds_changed": {"broken": {"Ti–O": 2}, "made": {"Ti–O": 1}}, "neighbours_Å": "O 2.62, O 2.74, O 2.79, O 2.98, O 3.03, O 3.10, O 3.12, O 3.18, O 3.28, O 3.37", "guest's_Bader_charge_e": 0.87, "cell's_moment_μB": 0, "film's_strain_energy_eV": 0.99, "atoms_within_3.6_Å_of_the_guest_xyz": "O -0.79 -0.37 -2.47; O 0.62 -1.34 2.31; O 1.97 1.98 -0.10; O -2.02 -0.74 2.06; O -2.84 1.02 0.27; O 1.16 1.33 2.55; O -0.40 2.91 1.04; O 2.80 -0.09 -1.51; O 1.97 -2.62 0.19; O -1.51 2.54 -1.63; Ti -0.61 -2.11 -2.71; Ti -0.36 -0.38 3.48; Ti 2.24 -1.99 1.89; O -1.14 -3.16 1.17; O 3.15 -0.35 1.70"}, "highest_top": {"distance_from_the_lowest_site_Å": 8.1, "film's_bonds_changed_since_then": {"broken": {"Ti–O": 18}, "made": {"Ti–O": 19}}, "neighbours_Å": "O 2.51, O 2.60, O 2.73, O 2.77, O 2.77, Ti 2.79, Ti 2.82, O 2.83, O 2.83, O 3.02, O 3.10", "guest's_Bader_charge_e": 0.85, "cell's_moment_μB": 0, "film's_strain_energy_eV": 3.77, "atoms_within_3.6_Å_of_the_guest_xyz": "O -0.86 -2.09 1.08; O -0.59 2.38 0.87; O 0.32 0.38 2.68; O -1.22 -1.68 -1.84; O 2.13 1.31 -1.21; Ti 0.82 2.65 -0.37; Ti 0.52 -0.93 -2.61; O -0.10 0.79 -2.72; O 1.63 -1.85 -1.39; O -2.12 0.10 2.14; O 1.76 -1.73 1.88; Ti -0.98 -1.23 2.75; Ti -1.48 -3.03 -0.31; Ti -0.44 2.12 2.73"}, "hops": [{"top_eV": 0.6, "neighbours_at_the_top_Å": "O 2.65, O 2.81, O 2.83, O 2.87, O 3.09, O 3.16, O 3.17, O 3.18, O 3.21, O 3.35, O 3.46, O 3.54, O 3.57", "next_site_eV": 0.38, "neighbours_there_Å": "O 2.66, O 2.78, O 2.85, O 2.88, O 3.07, O 3.10, O 3.15, O 3.17, O 3.27, O 3.32, O 3.45, O 3.49, O 3.56", "guest_moves_Å": 0.2, "film's_largest_move_Å": 1.1, "lesser_sites_passed": 2}, {"top_eV": 2.41, "neighbours_at_the_top_Å": "O 2.57, O 2.67, O 2.71, O 2.88, O 2.89, O 2.90, O 2.97, O 3.00, Ti 3.06, O 3.16, O 3.24, O 3.24", "next_site_eV": 1.55, "neighbours_there_Å": "O 2.71, O 2.85, O 2.91, O 2.91, O 2.95, O 2.97, O 3.06, O 3.09, O 3.23, O 3.43, O 3.53", "guest_moves_Å": 4.2, "film's_largest_move_Å": 2.5, "lesser_sites_passed": 5}, {"top_eV": 5.1, "neighbours_at_the_top_Å": "O 2.51, O 2.60, O 2.73, O 2.77, O 2.77, Ti 2.79, Ti 2.82, O 2.83, O 2.83, O 3.02, O 3.10", "next_site_eV": 2.05, "neighbours_there_Å": "O 2.67, O 2.69, O 2.82, O 2.83, O 2.93, O 3.09, O 3.15, O 3.22, O 3.27, O 3.32, O 3.36, O 3.48", "guest_moves_Å": 7.1, "film's_largest_move_Å": 1.6}], "film's_bonds_changed_at_the_end": {"broken": {"Ti–O": 19}, "made": {"Ti–O": 23}}, "lasting_change_in_the_film_eV": 2.13}}, "cell 2": {"search": "7 paths that a learned potential proposed, 182 pulls and 12 bands met 90 sites and 40 converged saddles, in 11,313 force calls, of which the last 5,235 gained little or nothing.", "barrier_eV": {"r²SCAN": 3.56, "r²SCAN+rVV10": 3.55, "PBEsol": 3.18, "HSE06": 3.6, "DD-PBE0": 3.56}, "r²SCAN": {"lowest_site": {"film's_bonds_changed": "none", "neighbours_Å": "O 2.81, O 2.82, O 2.84, O 2.87, O 2.89, O 3.04, O 3.14, O 3.28, O 3.35, O 3.54, O 3.69", "guest's_Bader_charge_e": 0.87, "cell's_moment_μB": 0, "film's_strain_energy_eV": 0.58, "atoms_within_3.6_Å_of_the_guest_xyz": "O -0.82 -0.34 -2.67; O -1.35 0.05 2.47; O 2.71 -0.41 -0.72; O 1.56 2.41 0.05; O -2.28 -1.68 -0.60; O 2.25 0.89 1.84; O -2.01 2.30 0.73; O 0.27 -2.66 -1.90; Ti 3.08 1.25 0.02; O 1.30 -1.38 2.76; Ti -1.53 -2.02 -2.21; O -1.47 2.44 -2.10; Ti -1.96 1.70 2.46"}, "highest_top": {"distance_from_the_lowest_site_Å": 4.3, "film's_bonds_changed_since_then": {"broken": {"Ti–O": 3}, "made": {"Ti–O": 3}}, "neighbours_Å": "O 2.62, O 2.75, O 2.79, Ti 2.79, O 2.84, O 2.96, O 3.02, O 3.04, O 3.11, O 3.42, O 3.43", "guest's_Bader_charge_e": 0.84, "cell's_moment_μB": 0, "film's_strain_energy_eV": 2.67, "atoms_within_3.6_Å_of_the_guest_xyz": "O -1.23 1.55 1.72; O -0.94 2.37 -1.02; O 0.65 -0.35 2.69; Ti 0.38 -0.54 -2.71; O 2.00 -0.79 -1.87; O 0.00 -2.28 -1.88; O 1.78 -2.35 0.67; O -3.01 0.27 -0.29; Ti 2.26 -0.83 1.94; O -2.13 -1.20 1.93; Ti -1.33 0.10 2.87; O -1.61 -0.32 -2.80; O 0.64 1.32 -3.05; Ti -2.67 2.06 -0.49; O -2.60 -2.11 -0.71; O 1.48 2.56 1.73; O 3.44 -0.53 0.27; Ti 1.70 -2.73 -1.41"}, "hops": [{"top_eV": 1.63, "neighbours_at_the_top_Å": "O 2.55, O 2.72, O 2.73, O 2.96, O 3.00, O 3.04, O 3.08, O 3.16, O 3.24, O 3.25, O 3.48, O 3.54", "next_site_eV": 0.59, "neighbours_there_Å": "O 2.79, O 2.84, O 2.91, O 2.94, O 3.03, O 3.13, O 3.20, O 3.25, O 3.26, O 3.41, O 3.47, O 3.53", "guest_moves_Å": 2.3, "film's_largest_move_Å": 2.4, "lesser_sites_passed": 1}, {"top_eV": 3.56, "neighbours_at_the_top_Å": "O 2.62, O 2.75, O 2.79, Ti 2.79, O 2.84, O 2.96, O 3.02, O 3.04, O 3.11, O 3.42, O 3.43", "next_site_eV": 2.4, "neighbours_there_Å": "O 2.62, O 2.72, O 2.78, O 2.78, O 2.88, O 2.89, O 2.91, O 2.96, O 3.44, O 3.44", "guest_moves_Å": 4.7, "film's_largest_move_Å": 2.4, "lesser_sites_passed": 3}, {"top_eV": 2.57, "neighbours_at_the_top_Å": "O 2.60, O 2.70, O 2.70, O 2.76, O 2.81, O 2.82, O 2.85, O 2.95, O 3.38", "next_site_eV": 1.89, "neighbours_there_Å": "O 2.70, O 2.79, O 2.85, O 2.87, O 3.00, O 3.10, Ti 3.12, O 3.17, O 3.20, O 3.21, O 3.26, O 3.32", "guest_moves_Å": 2.2, "film's_largest_move_Å": 1.0, "lesser_sites_passed": 2}, {"top_eV": 2.43, "neighbours_at_the_top_Å": "O 2.72, O 2.73, O 2.93, O 2.96, O 3.03, O 3.10, O 3.11, O 3.14, O 3.23, O 3.35, O 3.47, O 3.49", "next_site_eV": 1.44, "neighbours_there_Å": "O 2.62, O 2.69, O 3.00, O 3.15, O 3.16, O 3.18, O 3.20, O 3.39, O 3.40, O 3.49, O 3.54, O 3.54", "guest_moves_Å": 0.7, "film's_largest_move_Å": 1.1, "lesser_sites_passed": 1}, {"top_eV": 1.83, "neighbours_at_the_top_Å": "O 2.65, O 2.82, O 2.95, O 3.21, O 3.22, O 3.26, O 3.27, O 3.38, O 3.40, O 3.40, O 3.44, O 3.50, O 3.53", "next_site_eV": 1.4, "neighbours_there_Å": "O 2.69, O 2.85, O 2.90, O 3.15, O 3.16, O 3.22, O 3.28, O 3.39, O 3.41, O 3.42, O 3.45, O 3.48, O 3.50", "guest_moves_Å": 0.4, "film's_largest_move_Å": 0.8}, {"top_eV": 2.68, "neighbours_at_the_top_Å": "O 2.55, O 2.69, O 2.75, O 2.89, O 3.08, O 3.14, O 3.23, O 3.36", "next_site_eV": 1.68, "neighbours_there_Å": "O 2.69, O 2.81, O 2.88, O 2.90, O 2.97, O 3.08, O 3.19, O 3.32, O 3.44, O 3.46", "guest_moves_Å": 5.0, "film's_largest_move_Å": 1.1, "lesser_sites_passed": 2}], "film's_bonds_changed_at_the_end": {"broken": {"Ti–O": 7}, "made": {"Ti–O": 9}}, "lasting_change_in_the_film_eV": 1.91}}, "cell 3": {"search": "191 pulls and 6 bands met 146 sites and 10 converged saddles, in 14,007 force calls, of which the last 5,348 gained little or nothing.", "barrier_eV": {"r²SCAN+rVV10": 6.26, "PBEsol": 5.62, "HSE06": 6.23, "DD-PBE0": 6.12}, "r²SCAN": {"lowest_site": {"film's_bonds_changed": {"broken": {"Ti–O": 12}, "made": {"Ti–O": 14}}, "neighbours_Å": "O 2.71, O 2.83, O 2.84, O 2.87, O 2.98, O 3.02, O 3.03, O 3.28, O 3.41, O 3.53, O 3.63", "guest's_Bader_charge_e": 0.86, "cell's_moment_μB": 0, "film's_strain_energy_eV": 1.34, "atoms_within_3.6_Å_of_the_guest_xyz": "O -1.24 -2.30 -0.73; O 2.62 -0.65 0.85; O -2.43 -0.88 1.18; O -0.58 2.42 1.42; O -0.61 0.14 -2.91; O 1.33 0.83 2.58; O -1.91 2.10 -1.03; O 2.08 0.49 -2.48; Ti 2.70 1.27 1.49; O 3.09 1.40 -0.42; O -2.88 -0.32 -1.81; Ti -0.76 3.37 -0.12; O 0.91 3.22 -1.11"}, "highest_top": {"distance_from_the_lowest_site_Å": 5.6, "film's_bonds_changed_since_then": {"broken": {"Ti–O": 8}, "made": {"Ti–O": 6}}, "neighbours_Å": "O 2.43, O 2.65, O 2.67, O 2.70, O 2.75, O 2.78, O 2.82, Ti 2.87, O 2.90, Ti 2.99", "guest's_Bader_charge_e": 0.8, "cell's_moment_μB": 0, "film's_strain_energy_eV": 4.17, "atoms_within_3.6_Å_of_the_guest_xyz": "O 1.82 -1.13 -1.13; O -0.13 2.62 0.40; O -2.34 0.79 1.02; O 1.20 0.49 2.37; O -1.23 -2.21 -1.09; O -0.22 -2.50 1.19; O 2.32 1.58 -0.30; Ti -1.97 2.07 -0.27; O -2.18 0.61 -1.81; Ti 0.79 -2.59 -1.22; Ti -2.01 -2.04 0.86; Ti 0.60 2.21 2.12; Ti 1.12 2.99 -1.25; Ti 3.24 0.14 -1.12; O -0.83 2.79 -2.03; O 3.28 -0.83 1.10"}, "hops": [{"top_eV": 0.88, "top_is": "the highest point of a pull or a band, as no saddle converged", "neighbours_at_the_top_Å": "O 2.67, O 2.69, O 2.72, O 2.75, O 2.85, O 2.90, O 3.07, O 3.32, O 3.56", "next_site_eV": 0.05, "neighbours_there_Å": "O 2.67, O 2.80, O 2.83, O 2.86, O 2.92, O 2.94, O 3.04, O 3.27, O 3.35, O 3.45", "guest_moves_Å": 0.1, "film's_largest_move_Å": 0.4, "lesser_sites_passed": 1}, {"top_eV": 1.06, "neighbours_at_the_top_Å": "O 2.64, O 2.71, O 2.89, O 2.91, O 2.92, O 3.06, O 3.08, Ti 3.12, O 3.16, O 3.22, O 3.26, O 3.33", "next_site_eV": 0.15, "neighbours_there_Å": "O 2.71, O 2.76, O 2.85, O 2.89, O 2.89, O 2.94, O 3.02, O 3.07, O 3.24, O 3.30", "guest_moves_Å": 0.2, "film's_largest_move_Å": 1.2, "lesser_sites_passed": 2}, {"top_eV": 4.56, "top_is": "the highest point of a pull or a band, as no saddle converged", "neighbours_at_the_top_Å": "O 2.36, O 2.59, O 2.62, O 2.77, O 2.79, O 2.98, O 3.07, O 3.52", "next_site_eV": 0.11, "neighbours_there_Å": "O 2.75, O 2.83, O 2.87, O 2.94, O 3.01, O 3.06, O 3.09, O 3.12, O 3.22, O 3.38, O 3.39, O 3.49", "guest_moves_Å": 0.3, "film's_largest_move_Å": 0.8}, {"top_eV": 3.89, "neighbours_at_the_top_Å": "O 2.40, O 2.64, O 2.69, O 2.78, O 2.93, O 3.00, O 3.00, O 3.24", "next_site_eV": 3.52, "neighbours_there_Å": "O 2.50, O 2.57, O 2.68, O 2.69, Ti 2.78, O 2.85, O 2.93, O 3.02, O 3.08, O 3.08, O 3.17, O 3.31", "guest_moves_Å": 3.9, "film's_largest_move_Å": 1.7, "lesser_sites_passed": 1}, {"top_eV": 4.01, "neighbours_at_the_top_Å": "O 2.50, O 2.54, O 2.67, O 2.81, Ti 2.84, Ti 2.92, O 2.96, O 2.96, O 3.03", "next_site_eV": 3.81, "neighbours_there_Å": "O 2.59, O 2.72, O 2.77, O 2.80, O 2.81, Ti 2.86, O 2.87, O 2.92, O 3.10, O 3.39", "guest_moves_Å": 1.6, "film's_largest_move_Å": 1.6, "lesser_sites_passed": 2}, {"neighbours_at_the_top_Å": "O 2.43, O 2.65, O 2.67, O 2.70, O 2.75, O 2.78, O 2.82, Ti 2.87, O 2.90, Ti 2.99", "next_site_eV": 0.15, "neighbours_there_Å": "O 2.71, O 2.76, O 2.85, O 2.89, O 2.89, O 2.94, O 3.02, O 3.07, O 3.24, O 3.30", "guest_moves_Å": 7.8, "film's_largest_move_Å": 2.0, "lesser_sites_passed": 3}], "film's_bonds_changed_at_the_end": {"broken": {"Ti–O": 3}, "made": {"Ti–O": 4}}, "lasting_change_in_the_film_eV": 0.01}}}, "doubts": ["Some of these results are doubtful; see the notes after them."], "notes_on_the_results": {"doubts": ["In cell 1 the guest leaves the film damaged, so a lower way probably exists, which may be a collective one.", "In cell 2 the guest leaves the film damaged, so a lower way probably exists, which may be a collective one."]}, "run_times": ["further relaxations at one charge, in r²SCAN at the searches' cutoff, in our DFT code, 3 runs (109 atoms): 54 to 131 s each on one H100.", "a stretch of the search for hops, in r²SCAN at the searches' cutoff, in our DFT code, 6 runs (109 atoms): 340 to 1,091 s each on one H100.", "searches for saddles and their ends with a learned potential, and not DFT, 6 runs (109 atoms): 562 to 970 s each on one shared H100.", "saddles from proposed paths, in r²SCAN at the searches' cutoff, in our DFT code, 2 runs (109 atoms): 143 to 192 s each on one H100.", "single points in r²SCAN, with the search for lower states, in our DFT code, 11 runs (108 to 109 atoms): 197 to 625 s each on 8 vCPUs (AMD EPYC 9755).", "single points in r²SCAN, then r²SCAN+rVV10, then PBEsol, with the search for lower states, in our DFT code, 6 runs (109 atoms): 122 to 211 s each on 8 vCPUs (AMD EPYC 9755).", "single points in HSE06, then DD-PBE0, with the search for lower states, in our DFT code, 6 runs (109 atoms): 16 s each on one H100.", "relaxations of the film with the guest taken out, in r²SCAN at the searches' cutoff, in our DFT code, 3 runs (108 atoms): 233 to 497 s each on 4 vCPUs (AMD EPYC 9755)."]}